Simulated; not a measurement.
{"formula": "VAl3", "space_group": "I4/mmm", "property": "relaxed structure and ground state", "method": {"name": "PBE", "program": "VASP 6.6.1", "in_general": "The crystal is relaxed with density functional theory in VASP, a plane-wave PAW code, using PBE, a GGA functional, with spin. DFT starts from a learned potential's guess (PET-MAD or PET-OMat) where that lies near the starting structure, and from the starting structure too where the guess goes far. A few collinear magnetic orders are tried wherever a moment survives, and the relaxation keeps the starting symmetry unless such an order lowers it. All this is at 0 K, for perfectly ordered crystals, without zero-point energy, spin–orbit coupling, a Hubbard U or long-range dispersion forces. VASP gives the energies, forces and stresses, and our own optimiser moves the atoms and the cell, with the stress corrected for the finite cutoff."}, "values": {"volume_Å3_per_atom": 14.75, "density_g_per_cm3": 3.71, "formation_energy_eV_per_atom": -0.288, "band_gap_eV": 0.0, "magnetic_order": "none"}, "structure": {"cell": {"a": 3.768, "c": 8.312}, "sites": [["V", "2a", 0, 0, 0], ["Al", "2b", 0, 0, 0.5], ["Al", "4d", 0, 0.5, 0.25]], "relaxed_in": "PBE", "starting_structure": "a calculated one from the Materials Project", "before_relaxation": {"space_group": "I4/mmm", "cell": {"a": 3.741, "c": 8.238}, "sites": [["V", "2a", 0, 0, 0], ["Al", "2b", 0, 0, 0.5], ["Al", "4d", 0, 0.5, 0.25]]}}, "notes_on_the_results": {"notes": ["Relaxed VAl₃: space group I4/mmm, 4 atoms in the primitive cell, 14.75 Å³ per atom, 3.71 g/cm³", "Neighbours: V has 12 Al (4 at 2.66 and 8 at 2.80 Å) [cuboctahedron]. Al1 has 4 V at 2.66 Å and 8 Al at 2.80 Å [cuboctahedron]. Al2 has 8 Al (4 at 2.66 and 4 at 2.80 Å) and 4 V at 2.80 Å [cuboctahedron]. The shortest V–V distance is 3.77 Å.", "Formation energy: −0.288 eV per atom, from bcc V (space group Im-3m) and fcc Al (space group Fm-3m).", "Magnetism: no moments. No lower state came from starting with parallel spins.", "Band gap (PBE): none, as the valence and conduction bands overlap, by at least 0.15 eV. The density of states at the Fermi level, averaged over about 0.1 eV, is 0.21 per eV per atom."]}, "run_times": {"this_calculation": ["VASP, PBE single point, 3 runs (4 atoms, light settings): from 11 s (400 k-points) to 22 s (400 k-points, spin-polarised) on 16 vCPUs (AMD EPYC), summing to 50 s.", "The learned potential PET-OMat, finite-difference Hessian to precondition DFT's relaxation, 3 runs (4 atoms): 13 s each on 4 vCPUs (AMD EPYC), summing to 39 s.", "VASP, PBE relaxation, 3 runs (4 atoms, 2 steps): from 12 s (400 k-points) to 30 s (2,025 k-points) on 16 vCPUs, summing to 58 s.", "VASP, PBE single point with band energies (4 atoms, 864 k-points, bands at 792 k-points): 40 s on 16 vCPUs (Intel Xeon).", "Together these used 42 vCPU-minutes."]}}